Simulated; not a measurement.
{"formula": "Hf2TiIn3", "space_group": "Cmmm", "property": "magnetic ordering temperature, exchange couplings and magnons", "method": {"name": "r²SCAN linear response, with a classical Monte Carlo", "program": "The DFT code and UppASD 6.0.2"}, "notes": ["The spins are turned slightly, with all the electrons free to relax, and the energy is mapped on E = −Σ J e·e over pairs of unit vectors, so a positive J favours parallel spins.", "The Curie–Weiss temperature is much rougher than an ordering temperature, and can have the wrong sign where couplings compete.", "A coupling's neighbours are the number of such pairs that an atom of its first site has, on average.", "The values leave out spin–orbit coupling.", "The remaining notes are on the crystal's structure and ground state.", "r²SCAN can give a metal moments that are too large, or that the real one lacks, and can choose the wrong order."], "caution": "Some of these results are doubtful; see the notes after them.", "structure": {"cell": {"a": 4.329, "b": 12.967, "c": 4.419}, "sites": [["Hf", "4i", 0, 0.3356, 0], ["Ti", "2a", 0, 0, 0], ["In", "2c", 0.5, 0, 0.5], ["In", "4j", 0, 0.1644, 0.5]], "relaxed_in": "r²SCAN", "starting_structure": "a calculated one from the Alexandria database"}, "values": {"neel_temperature_K": 227, "mean_field_temperature_K": 313, "curie_weiss_temperature_K": -98, "model_keeps_the_order": true, "magnon_bandwidth_meV": 299, "fastest_magnon_speed_km_per_s": 100, "slowest_magnon_speed_km_per_s": 84, "mean_spins_with_what_they_induce_μB": {"Ti": 0.91}, "chief_couplings": [{"pair": "Ti–Ti", "distance_Å": 4.33, "neighbours": 2, "spins": "parallel", "J_meV": -5.9}, {"pair": "Ti–Ti", "distance_Å": 4.42, "neighbours": 2, "spins": "opposed", "J_meV": -18.0}, {"pair": "Ti–Ti", "distance_Å": 6.19, "neighbours": 4, "spins": "opposed", "J_meV": -2.8}, {"pair": "Ti–Ti", "distance_Å": 8.14, "neighbours": 8, "spins": "opposed", "J_meV": -0.6}, {"pair": "Ti–Ti", "distance_Å": 8.66, "neighbours": 2, "spins": "parallel", "J_meV": 2.2}, {"pair": "Ti–Ti", "distance_Å": 9.18, "neighbours": 4, "spins": "parallel", "J_meV": 11.1}, {"pair": "Ti–Ti", "distance_Å": 12.99, "neighbours": 2, "spins": "parallel", "J_meV": -1.9}]}, "ground_state": {"method": "r²SCAN", "program": "dft", "energy_above_hull_meV_per_atom": 0, "magnetic_order": "antiferromagnetic"}, "notes_on_the_results": {"notes": ["In this calculation it is a metal.", "All of one atom's couplings add up to: Ti +80.9 meV. In such a sum each counts as positive where it favours this order. The model fades them out between 12 and 24 Å, and each sum is of the faded ones, though the chief couplings are given whole. In the model, parallel spins lie 53 meV per spin above this order, with the structure held.", "In the model this order is stable against every small turn, so no spiral, canting or other order lies lower.", "Moments this small change their size as they turn, which the model leaves out, so the temperatures may be wrong by a factor of two or more.", "The magnons are from linear spin-wave theory without anisotropy. The higher magnons would be broadened by the electrons' spin flips. The model holds these small moments at a fixed size, so its magnons may be far off.", "The response is on a k-mesh of 400 points, with a smearing of 0.1 eV.", "A metal's distant couplings converge slowly. In our test on 142 metals of up to 16 atoms, by the force theorem, a k-mesh 1.5 times as fine, with the couplings faded out by 36 Å, changed the mean-field temperature by a median 1%. It changed those stiffnesses and magnon speeds that we would give as values by a median 3%, and one in ten by over 14%, and it reversed the order's stability against small turns in 9 of the metals."]}, "run_times": {"this_property": ["r²SCAN single point (12 atoms, 81 k-points, spin-polarised, light settings): 19 s on 4 vCPUs (AMD EPYC).", "r²SCAN single point with exchange couplings (12 atoms, 400 k-points, spin-polarised): 8.8 min on 16 vCPUs (Intel Xeon).", "UppASD, classical Heisenberg Monte Carlo temperature scan with the model's ground state and spin waves (2 spins and 474 couplings per cell, supercells of some thousands of spins): 4.5 min on 2 vCPUs (AMD EPYC).", "Together these used 2.5 vCPU-hours."]}}